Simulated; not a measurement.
{"material": "amorphous In₄₅Sn₄₀W₁₅ oxide", "family": "amorphous oxide semiconductors", "design": {"base": "In", "second": "W", "second_percent": 15, "third": "Sn", "third_percent": 40, "fourth": null, "fourth_percent": 0}, "nominal_atomic_percent": {"In": 15.38, "O": 65.81, "Sn": 13.68, "W": 5.13}, "method": "One cell of this glass, which learned potentials quenched from the melt and DFT then relaxed. One cell's values scatter about the glass's. Springs kept the hot anions from pairing. So fast a quench leaves more disorder than a real glass has, and the composition may really crystallise or unmix. VASP then calculated the cells in r²SCAN+rVV10 at one k-point, without spin. A cell counts as relaxed if no force is over 0.15 eV/Å. A learned potential proposes how the ions follow a strain or a field, and directions in which it slides are pinned. That can leave one cell's modulus a fifth too high. The moduli are Voigt's averages, an upper bound. Neighbours are counted within 1.32 times the cation's usual distance to its three nearest anions, and their means are over the cations. The mean bond length averages each kind of bond's median. The formation energy is from the elements' crystals and molecules, whose runs had their own cutoff and k-meshes, with no correction. The electrons' responses are plain r²SCAN's. The spectrum is of independent electrons on a finer mesh, with the empty bands raised by HSE06's shift. Tauc's line is fitted where α is 30,000 to 200,000 per cm, and no gap is given where it ends well below the cells' lowest transitions. The index is at 633 nm, from ε∞ in a finite field, with that spectrum's dispersion.", "check_against_measurements": {"summary": "Against measurements on dense films and bulk glasses of oxides and oxynitrides, this method's mean error, and its root-mean-square error in a change, were: density 1% low and 5% (45 cases); Young's modulus 18% low and 21% (29 cases); index 1% high and 3% (34 cases); dielectric constant κ 3% low and 37% (76 cases); Tauc gap 13% low and 23% (31 cases, and 1 with no value). Over amorphous materials of all sorts, they were 1% high and 2% for 50 bond lengths, and 1% high and 13% for 53 coordination numbers. No formation energy or thermal conductivity was compared.", "properties": {"density": {"bar": "met", "least_change_taken_as_resolved": "12%"}, "Young's modulus": {"bar": "missed, with an error in a change of 21% (23% among films), against a bar of 11% and 64% for predicting no change", "least_change_taken_as_resolved": "26%"}, "refractive index": {"bar": "missed, with an error in a change of 4.1% among films, against a bar of 3.5% and 19% for predicting no change", "least_change_taken_as_resolved": "7%"}, "dielectric constant κ": {"bar": "missed, with an error in a change of 37% (45% among films), against a bar of 15% and 90% for predicting no change", "least_change_taken_as_resolved": "57%"}, "mean bond length": {"bar": "missed, with an error in a change of 2.7% among films, against a bar of 2% and 22% for predicting no change", "least_change_taken_as_resolved": "4%"}, "mean coordination number": {"bar": "missed, with an error in a change of 13% (15% among films), against a bar of 10% and 69% for predicting no change", "least_change_taken_as_resolved": "17%"}}}, "atoms_in_the_cell": {"In": 16, "O": 67, "Sn": 14, "W": 5}, "density_g_per_cm3": 6.761, "youngs_modulus_gpa": 107.736, "mean_coordination": 5.629, "mean_bond_length_angstrom": 2.071, "formation_energy_ev_per_atom": -1.872, "bulk_modulus_gpa": 91.879, "shear_modulus_gpa": 41.292, "failures": [], "structure_from_the_learned_potential": {"cubic_cell_side_angstrom": 11.06, "positions_angstrom": {"In": [[10.565, 6.88, 9.978], [3.475, 10.49, 2.379], [0.719, 9.415, 0.927], [1.939, 8.063, 4.647], [9.51, 8.624, 3.885], [5.292, 0.338, 10.908], [3.359, 10.496, 6.138], [10.419, 5.218, 5.876], [2.597, 4.818, 5.209], [5.914, 9.112, 8.238], [1.743, 1.13, 10.047], [4.097, 5.737, 2.246], [4.909, 2.341, 4.731], [8.785, 3.861, 9.041], [6.773, 4.787, 6.642], [6.831, 10.624, 4.911]], "O": [[3.364, 4.118, 3.395], [2.577, 3.868, 0.328], [0.65, 5.621, 4.076], [1.013, 10.226, 9.988], [1.033, 2.538, 2.305], [0.449, 8.161, 3.162], [1.001, 4.163, 6.423], [6.611, 3.945, 4.602], [7.279, 6.515, 5.381], [4.682, 8.517, 6.583], [3.252, 2.876, 5.928], [7.853, 1.989, 8.584], [10.824, 1.826, 7.652], [7.584, 7.829, 8.13], [5.009, 3.764, 1.593], [8.905, 4.58, 7.123], [2.192, 2.88, 8.949], [2.2, 6.649, 6.184], [4.734, 7.266, 0.981], [10.193, 10.651, 4.355], [0.75, 1.411, 5.24], [8.247, 9.217, 5.478], [9.936, 10.443, 1.086], [6.614, 1.284, 3.705], [3.221, 5.057, 8.327], [7.054, 10.623, 7.414], [5.978, 2.753, 6.694], [1.563, 9.391, 6.249], [10.078, 7.289, 5.64], [5.931, 8.947, 3.92], [2.619, 6.326, 10.464], [5.099, 7.194, 9.109], [9.248, 4.201, 4.384], [1.393, 10.867, 2.236], [9.597, 1.874, 2.735], [8.585, 3.339, 0.049], [2.679, 8.282, 8.688], [2.231, 0.391, 7.752], [3.759, 1.379, 3.219], [0.444, 4.981, 9.554], [8.342, 1.313, 5.739], [4.762, 9.713, 9.817], [3.18, 9.698, 4.239], [10.609, 4.851, 1.493], [9.308, 6.686, 2.967], [6.205, 6.459, 2.937], [1.973, 6.142, 1.925], [9.418, 8.837, 10.043], [8.071, 9.115, 2.181], [5.159, 0.457, 5.944], [0.0, 2.045, 10.644], [3.333, 1.136, 0.466], [2.74, 9.066, 0.889], [5.358, 10.15, 1.543], [7.475, 10.819, 10.691], [6.533, 5.297, 0.189], [10.168, 10.105, 7.458], [7.697, 3.798, 2.364], [6.734, 4.792, 8.698], [10.999, 7.474, 0.806], [10.935, 7.756, 8.173], [6.241, 2.168, 0.006], [7.185, 8.047, 0.088], [8.877, 5.829, 9.902], [3.701, 6.898, 3.975], [5.197, 1.129, 8.855], [4.851, 5.797, 6.254]], "Sn": [[9.215, 8.343, 7.075], [7.024, 6.515, 9.685], [5.425, 7.303, 4.946], [1.614, 2.342, 7.016], [10.321, 2.917, 1.109], [6.185, 8.335, 1.936], [7.848, 5.514, 3.684], [3.693, 8.109, 10.515], [3.061, 2.683, 1.9], [1.037, 9.481, 8.146], [8.126, 2.529, 4.09], [0.291, 0.93, 3.354], [3.643, 6.861, 7.546], [10.16, 0.605, 6.228]], "W": [[8.536, 9.597, 0.312], [2.189, 4.676, 9.793], [0.285, 6.254, 2.389], [6.712, 3.656, 0.821], [6.489, 1.33, 7.692]]}}, "structure_relaxed_by_dft": {"cubic_cell_side_angstrom": 11.048, "positions_angstrom": {"In": [[10.577, 6.85, 9.966], [3.471, 10.477, 2.383], [0.706, 9.415, 0.944], [1.934, 8.057, 4.644], [9.494, 8.622, 3.873], [5.284, 0.338, 10.896], [3.352, 10.495, 6.14], [10.421, 5.229, 5.858], [2.608, 4.815, 5.222], [5.909, 9.109, 8.247], [1.755, 1.104, 10.022], [4.108, 5.717, 2.246], [4.899, 2.355, 4.724], [8.829, 3.851, 9.025], [6.774, 4.781, 6.647], [6.811, 10.609, 4.906]], "O": [[3.372, 4.101, 3.411], [2.611, 3.883, 0.329], [0.665, 5.625, 4.074], [1.0, 10.193, 9.984], [1.045, 2.542, 2.308], [0.449, 8.159, 3.149], [0.999, 4.164, 6.428], [6.598, 3.952, 4.59], [7.282, 6.515, 5.379], [4.684, 8.512, 6.576], [3.243, 2.864, 5.932], [7.849, 2.001, 8.569], [10.787, 1.831, 7.656], [7.56, 7.802, 8.106], [5.017, 3.75, 1.602], [8.91, 4.61, 7.119], [2.179, 2.878, 8.946], [2.194, 6.65, 6.188], [4.715, 7.254, 0.977], [10.165, 10.651, 4.352], [0.752, 1.402, 5.251], [8.23, 9.208, 5.47], [9.914, 10.463, 1.056], [6.609, 1.279, 3.691], [3.226, 5.054, 8.324], [7.05, 10.612, 7.408], [5.977, 2.758, 6.675], [1.543, 9.402, 6.235], [10.083, 7.299, 5.619], [5.935, 8.935, 3.903], [2.541, 6.349, 10.43], [5.086, 7.178, 9.107], [9.245, 4.192, 4.391], [1.387, 10.854, 2.263], [9.589, 1.882, 2.737], [8.589, 3.335, 0.05], [2.679, 8.287, 8.665], [2.22, 0.395, 7.766], [3.758, 1.374, 3.224], [0.413, 4.927, 9.546], [8.327, 1.331, 5.743], [4.736, 9.703, 9.816], [3.2, 9.681, 4.245], [10.603, 4.842, 1.491], [9.304, 6.673, 2.965], [6.205, 6.453, 2.927], [1.985, 6.126, 1.914], [9.406, 8.798, 10.014], [8.082, 9.082, 2.149], [5.157, 0.465, 5.947], [0.027, 2.037, 10.636], [3.33, 1.137, 0.469], [2.728, 9.061, 0.896], [5.354, 10.14, 1.544], [7.448, 10.786, 10.623], [6.525, 5.305, 0.203], [10.144, 10.082, 7.454], [7.698, 3.8, 2.363], [6.726, 4.765, 8.702], [10.974, 7.47, 0.812], [10.923, 7.725, 8.152], [6.245, 2.155, 0.01], [7.159, 8.045, 0.064], [8.872, 5.824, 9.89], [3.7, 6.887, 3.969], [5.179, 1.134, 8.845], [4.85, 5.787, 6.248]], "Sn": [[9.193, 8.319, 7.064], [7.014, 6.496, 9.671], [5.423, 7.3, 4.942], [1.6, 2.342, 7.014], [10.322, 2.912, 1.105], [6.181, 8.322, 1.917], [7.844, 5.51, 3.681], [3.667, 8.097, 10.503], [3.069, 2.681, 1.902], [1.024, 9.454, 8.138], [8.113, 2.53, 4.085], [0.286, 0.945, 3.364], [3.646, 6.856, 7.544], [10.133, 0.601, 6.235]], "W": [[8.525, 9.585, 0.283], [2.178, 4.66, 9.778], [0.293, 6.256, 2.38], [6.721, 3.652, 0.813], [6.479, 1.332, 7.681]]}}, "run_times": ["melt and quench on the learned potential PET-MAD-S 1.6 (with VASP's single points, to correct its pressure), 6 runs (98 to 102 atoms): 3,160 to 7,919 s each on 16 vCPUs (AMD EPYC).", "r²SCAN+rVV10 relaxation in VASP, 6 runs (98 to 102 atoms): 562 to 4,489 s each on 16 vCPUs (AMD EPYC).", "r²SCAN response to a field in VASP, 4 runs (98 to 102 atoms): 1,969 to 3,546 s each on 16 vCPUs (AMD EPYC, Intel Xeon).", "r²SCAN+rVV10 force constants in VASP, 4 runs (98 to 102 atoms): 972 to 1,230 s each on 16 vCPUs (AMD EPYC, Intel Xeon).", "r²SCAN+rVV10 elastic constants in VASP, 6 runs (98 to 102 atoms): 1,293 to 2,608 s each on 16 vCPUs (AMD EPYC, Intel Xeon).", "HSE06 levels in VASP, 4 runs (98 to 102 atoms): 261 to 364 s each on 16 vCPUs (AMD EPYC).", "r²SCAN optical spectrum in VASP, 4 runs (98 to 102 atoms): 1,358 to 2,167 s each on 16 vCPUs (AMD EPYC)."]}